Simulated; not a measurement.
{"formula": "YHf2Pd9", "space_group": "P4/mmm", "property": "electric field gradients and quadrupole couplings", "method": {"name": "r²SCAN", "program": "our DFT code", "known_error": "In our tests on 74 crystals, 83 quadrupole couplings of various elements lay typically 10% from the measured ones, and within 25% four times in five, though small ones can be far off."}, "notes": ["The gradients are for atoms at rest. Vzz is the tensor's principal value of largest size. A coupling is the size of eQVzz/h, for the isotope's tabulated quadrupole moment Q (Stone, IAEA, INDC(NDS)-0833, 2021). A site's number counts its element's sites in the structure's order.", "Spin–orbit coupling is left out, which can move the gradients at and beside Hf. In our tests it moved some heavy elements' by next to nothing, and Bi's in Bi₂Se₃ by over half.", "At Pd1, Pd2, Pd3 and Pd4, a coarser mesh of k-points may change the gradient by up to a quarter, or by 0.04 × 10²¹ V/m² where it is small."], "caution": "Some of these results are doubtful; see the notes after them.", "structure": {"cell": {"a": 4.012, "c": 12.077}, "sites": [["Y", "1a", 0, 0, 0], ["Hf", "2g", 0, 0, 0.3344], ["Pd", "1c", 0.5, 0.5, 0], ["Pd", "2e", 0, 0.5, 0.5], ["Pd", "2h", 0.5, 0.5, 0.338], ["Pd", "4i", 0, 0.5, 0.1761]], "relaxed_in": "r²SCAN", "starting_structure": "a calculated one from the Alexandria database"}, "values": {"sites": {"Y": {"Vzz_1e21_V_per_m2": null}, "Hf": {"Vzz_1e21_V_per_m2": -1.12, "asymmetry": 0.0, "Vzz_axis": "along c", "isotope": "177Hf", "quadrupole_coupling_size_MHz": 91.3, "highest_NQR_line_MHz": 19.6}, "Pd1": {"Vzz_1e21_V_per_m2": -10.9, "asymmetry": 0.0, "isotope": "105Pd", "quadrupole_coupling_size_MHz": 174, "highest_NQR_line_MHz": 52.3}, "Pd2": {"Vzz_1e21_V_per_m2": -9.51, "asymmetry": 0.13, "isotope": "105Pd", "quadrupole_coupling_size_MHz": 152, "highest_NQR_line_MHz": 45.4}, "Pd3": {"Vzz_1e21_V_per_m2": -9.42, "asymmetry": 0.0, "isotope": "105Pd", "quadrupole_coupling_size_MHz": 150, "highest_NQR_line_MHz": 45.1}, "Pd4": {"Vzz_1e21_V_per_m2": -10.2, "asymmetry": 0.07, "isotope": "105Pd", "quadrupole_coupling_size_MHz": 163, "highest_NQR_line_MHz": 48.8}}}, "ground_state": {"method": "r²SCAN", "program": "our DFT code", "energy_above_hull_meV_per_atom": 0, "magnetic_order": "none"}, "notes_on_the_results": {"notes": ["In 10²¹ V/m², Vzz comes out as +0.8 (asymmetry 0.00) at Y. That isn't given as a value, since it changes much with the k-points.", "At Hf, a coarser mesh of k-points changes the gradient by 12%.", "The gradient at Pd1, Pd2, Pd3 and Pd4 is what is left of large parts that cancel. In our repeats of gradients over 0.3 × 10²¹ V/m² that passed our other checks, our DFT code's and VASP's sizes differed by over a quarter at 3 of 36 sites of Pd and 12 of 55 of Pt."]}, "run_times": {"this_property": ["Our DFT code, r²SCAN single point with electric field gradients (12 atoms, 968 k-points): 15 s on 16 vCPUs (AMD EPYC).", "Our DFT code, r²SCAN single point with electric field gradients (12 atoms, 432 k-points): 28 s on 4 vCPUs (AMD EPYC).", "Together these used 5.9 vCPU-minutes."]}}